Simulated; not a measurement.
{"formula": "TiMnRhSi", "space_group": "F-43m", "property": "barrier to an atom's migration", "of": {"atom": "Mn", "mechanism": "vacancy", "path": "the easiest"}, "method": {"name": "a search for hops in the learned potential PET-MAD, which gave no path to be calculated in r²SCAN", "program": "UPET 0.3.1 and ASE 3.30", "known_error": "Neutral vacancies in crystals with a gap weren't tested against measurements, but plain r²SCAN missed 15 measured barriers of other vacancies by 0.12 eV on average."}, "notes": ["The search ran in the learned potential PET-MAD, in a supercell of 64 atoms that repeats every 10.1 Å, with the crystal's lattice held. The potential has no notion of charge.", "Every barrier, place, length and energy here, but the perfect crystal's, comes from structures that the learned potential relaxed and DFT didn't.", "Within one search, any second potential only recalculates the energies, with no atom moved, and its figures aren't given here.", "The remaining notes are on the crystal's structure and ground state.", "In an intermetallic compound, boride, carbide or silicide of a transition metal, the gap in r²SCAN can be too wide as well as too narrow."], "values": {"barrier_eV": null}, "structure": {"cell": {"a": 5.856}, "sites": [["Ti", "4a", 0, 0, 0], ["Mn", "4c", 0.25, 0.25, 0.25], ["Rh", "4d", 0.75, 0.75, 0.75], ["Si", "4b", 0.5, 0.5, 0.5]], "relaxed_in": "r²SCAN", "starting_structure": "a calculated one from the Open Quantum Materials Database"}, "ground_state": {"method": "r²SCAN", "program": "dft", "energy_above_hull_meV_per_atom": 65, "magnetic_order": "none"}, "notes_on_the_results": {"notes": ["No barrier is given, since the search in the learned potential found no path through the crystal among the hops of up to 6.3 Å that it screened. It dropped 2 of those, for lying over about 5 eV halfway or for sliding to another resting place. Longer hops weren't tried."]}, "run_times": {"this_property": ["The learned potential PET-MAD, relaxations and nudged elastic bands for a vacancy's hops, then single points of the smaller cell in PET-OMat (63 atoms, minima and saddles relaxed again with 255 atoms): 3.6 min on 16 vCPUs (AMD EPYC)."]}}